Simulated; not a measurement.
{"formula": "PbTa3S6", "space_group": "P6_3/mcm", "property": "Bader charges", "method": {"name": "r²SCAN, with Bader's analysis of the density", "program": "our DFT code", "known_error": "In our tests on over 100 crystals, our DFT code's and VASP's mean charges of an element differed by 0.01 e in the median, and by about 0.3 e at most, in perchlorates, where our DFT code's match a calculation with all the electrons."}, "notes": ["A Bader charge is not an oxidation state: in a salt it's usually smaller, and in an alloy it also counts how the atoms share the space.", "Our own script averages the atoms' charges, and gives any maximum of the density on a bond between two like atoms of a non-metal or metalloid to those atoms.", "Electrons between the atoms, as in an electride, count as an atom's unless the density has a maximum there.", "The values leave out spin–orbit coupling."], "values": {"mean_charges_e": {"Pb": 1.16, "Ta": 1.72, "S": -1.05}, "mean_basin_volumes_Å3": {"Pb": 27.6, "Ta": 13.1, "S": 24.6}}, "structure": {"cell": {"a": 5.805, "c": 14.949}, "sites": [["Pb", "2b", 0, 0, 0], ["Ta", "2a", 0, 0, 0.25], ["Ta", "4c", "1/3", "2/3", 0.25], ["S", "12k", 0.3361, 0, 0.1466]], "relaxed_in": "r²SCAN", "starting_structure": "a calculated one from the Materials Project"}, "ground_state": {"method": "r²SCAN", "program": "our DFT code", "energy_above_hull_meV_per_atom": 0, "magnetic_order": "none"}, "run_times": {"this_property": ["Our DFT code, r²SCAN single point with Bader charges (20 atoms, 324 k-points): 23 s on 16 vCPUs (AMD EPYC)."]}}